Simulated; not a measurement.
{"formula": "CuI", "space_group": "F-43m", "property": "the optical frequencies, with the atoms that move in each", "method": {"name": "lattice dynamics at Γ, starting from the crystal as relaxed in revPBE+D3", "program": "our DFT code", "run_in": "revPBE+D3", "as_run": ["Our DFT code calculated the vibrations at Γ by perturbation theory in revPBE+D3, for the relaxed crystal."], "in_general": "The harmonic frequencies at the zone centre of the primitive cell are calculated in the ground state's own method and magnetic order, for a metal or an insulator. They leave out the longitudinal shift, anharmonicity and the rest of the zone, so they can't show that a crystal is stable. Against 15 or more crystals' measurements, r²SCAN's and HSE06's highest frequency was typically 2 or 3% off, more if soft. Our DFT code gives the force constants, or VASP the forces on displaced atoms, from which our own scripts take them. The scripts impose the crystal's symmetry and the acoustic sum rule, and find the modes."}, "notes": ["Our DFT code calculated the vibrations at Γ by perturbation theory in revPBE+D3, for the relaxed crystal."], "structure": {"cell": {"a": 5.937}, "sites": [["Cu", "4a", 0, 0, 0], ["I", "4c", 0.25, 0.25, 0.25]], "relaxed_in": "revPBE+D3", "starting_structure": "a measured one from the Crystallography Open Database"}, "values": {"lowest_optical_vibration_at_Γ_in_cm⁻¹": 151, "highest_vibration_at_Γ_without_the_longitudinal_shift_in_cm⁻¹": 151}, "notes_on_the_results": {"notes": ["Optical vibrations at Γ in cm⁻¹: 151 (×3). Its kinetic energy is 67% Cu and 33% I. In a polar crystal these are the transverse frequencies.", "Each element's frequency in cm⁻¹, if one of its atoms moved in every primitive cell, all in step, with the other atoms held, as a root mean square over sites and directions: Cu 123 and I 87. The root mean square of all the frequencies at Γ, with the three acoustic ones as zero, is 107 cm⁻¹."]}, "run_times": {"this_calculation": ["Our DFT code, revPBE+D3 DFPT Γ-point phonons with their ground state (2 atoms, 432 k-points): 6 s on 4 vCPUs (Intel Xeon)."]}}